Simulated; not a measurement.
{"formula": "HfCo4Ru", "space_group": "F-43m", "property": "magnetic ground state among collinear orders", "method": {"name": "r²SCAN", "program": "dft", "known_error": "On metals of V to Ni other than oxides and halides in our tests, it told rightly whether a magnet has a net moment or is an antiferromagnet in 82 of 96, made strong magnets' net moments 14% too large on average, and gave moments to 13 of 22 that have no magnetic order. Its competing phases and elements may have used any of our builds. Put on one zero, their energies agreed within 0.13 meV per atom in nine of ten, but about one magnetic run in fifty ended in another state."}, "notes": ["The moments are spins alone, and a site's is that within a sphere whose radius is about 0.4 of its atom's shortest bond.", "The values with spin–orbit coupling rest on a further run, with no atom moved and the spins started along c. All the others leave it out.", "Moments that are too large can reverse the polarisation's sign, as they do in iron.", "r²SCAN puts the magnetic metals Cr, Fe and Co too low in energy beside many of their compounds, so one that has been made can seem unstable, most of all where that element is among its competing phases.", "In our tests r²SCAN made most magnetic metals' net moments too large, a few by over half. A weak moment can be several times too large, and even a large one may not be real.", "The magnetic orders were compared without spin–orbit coupling, which is strong on Ru, and can change which is lowest."], "caution": "Some of these results are doubtful; see the notes after them.", "values": {"magnetic_order": "ferromagnetic", "kind_of_order_is_decided_in_this_method": true, "net_moment_μB_per_formula_unit": 7.63, "magnetisation_T": 1.16, "site_moments_μB": {"Hf": -0.3, "Co": 1.85, "Ru": 1.29}, "spin_polarisation_at_fermi_level_percent": -51, "with_spin_orbit": {"sizes_of_spin_moments_μB": {"Hf": 0.28, "Co": 1.88, "Ru": 1.33}, "net_spin_moment_μB_per_formula_unit": 7.85}, "without_it_on_the_same_k_points": {"sizes_of_spin_moments_μB": {"Hf": 0.28, "Co": 1.88, "Ru": 1.34}, "net_spin_moment_μB_per_formula_unit": 7.85}, "list_of_orders": [{"order": "parallel spins", "energy_meV_per_magnetic_atom": 0}, {"order": "spins opposed in none of the Co–Co pairs at 2.37 Å and 2/3 at 2.40 Å (0.6 μB on Ru)", "energy_meV_per_magnetic_atom": 148}, {"order": "spins opposed in half of the Co–Co pairs at 2.37 Å and none at 2.40 Å (0.9 μB on Ru)", "energy_meV_per_magnetic_atom": 174}, {"order": "spins opposed in 2/3 of the Co–Co pairs at 2.37 Å and none at 2.40 Å (0.3 μB on Ru)", "energy_meV_per_magnetic_atom": 213}]}, "structure": {"cell": {"a": 6.744}, "sites": [["Hf", "4a", 0, 0, 0], ["Co", "16e", 0.6257, 0.6257, 0.6257], ["Ru", "4c", 0.25, 0.25, 0.25]], "relaxed_in": "r²SCAN", "starting_structure": "a calculated one from the Alexandria database"}, "ground_state": {"method": "r²SCAN", "program": "dft", "energy_above_hull_meV_per_atom": 102}, "notes_on_the_results": {"notes": ["By their coarse meshes of k-points, the list's energies can be several meV off.", "The polarisation is averaged over about 0.1 eV, and is negative since it favours the minority spin.", "The opposed moments on Hf are too small to count in the order's name, and over 0.5 μB they would make it ferrimagnetic.", "This is the lowest state found from 11 collinear starts. The list's distances and energies, per Co or Ru atom, are from rougher runs with fewer k-points, on the structure relaxed from parallel spins. With the two compared states relaxed and with the full k-points, the best other state lies 128 meV per Co or Ru atom higher. The list leaves out further states, from +223 up."]}}